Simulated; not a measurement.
{"formula": "Rb3HgZn2F9", "space_group": "P-3m1", "property": "spin–orbit splittings at the band edges", "method": {"name": "r²SCAN with spin–orbit coupling", "program": "dft", "known_error": "In our tests on 11 semiconductors with no atom heavier than tellurium, r²SCAN's split-off energies were typically 5% under the measured ones (in Carrier and Wei, arXiv:cond-mat/0403409), while its gaps are usually too narrow, and its spin splittings have had only one test against measurement (Sakano et al., arXiv:1205.3005)."}, "notes": ["The bands, and so the gap, were made self-consistent with spin–orbit coupling, with no atom moved.", "The crystal has an inversion, which with time reversal keeps every level twofold, so no band's spins are split.", "The remaining notes are on the crystal's structure and ground state.", "The gap of a halide in r²SCAN is typically 25 to 35% too narrow, by our tests."], "values": {"r²SCAN_gap_without_the_coupling_eV": 2.74, "r²SCAN_gap_with_the_coupling_eV": 2.69, "valence_top_at": "A", "conduction_bottom_at": "Γ", "valence_spin_splitting_meV": 0, "valence_spin_splitting_coefficient_α_eV_Å": 0, "conduction_spin_splitting_meV": 0, "conduction_spin_splitting_coefficient_α_eV_Å": 0}, "structure": {"cell": {"a": 5.98, "c": 7.387}, "sites": [["Rb", "1a", 0, 0, 0], ["Rb", "2d", "1/3", "2/3", 0.3326], ["Hg", "1b", 0, 0, 0.5], ["Zn", "2d", "1/3", "2/3", 0.8488], ["F", "3e", 0.5, 0, 0], ["F", "6i", 0.1768, 0.8232, 0.685]], "relaxed_in": "r²SCAN", "starting_structure": "a calculated one from the Alexandria database"}, "ground_state": {"method": "r²SCAN", "program": "dft", "energy_above_hull_meV_per_atom": 2, "magnetic_order": "none"}, "notes_on_the_results": {"notes": ["Without the coupling, neither edge is a threefold level that lies clear of the other bands, so no split-off energy is given."]}, "run_times": {"this_property": ["r²SCAN+SOC single point with band energies (15 atoms, 48 k-points, with a search for the band edges over many further k-points): 5 s on 16 vCPUs (AMD EPYC)."]}}